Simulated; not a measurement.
{"formula": "MgIrTlH6", "space_group": "P312", "property": "Bader charges", "method": {"name": "r²SCAN, with Bader's analysis of the density", "program": "our DFT code", "known_error": "In our tests on over 100 crystals, our DFT code's and VASP's mean charges of an element differed by 0.01 e in the median, and by about 0.3 e at most, in perchlorates, where our DFT code's match a calculation with all the electrons."}, "notes": ["A Bader charge is not an oxidation state: in a salt it's usually smaller, and in an alloy it also counts how the atoms share the space.", "Our own script averages the atoms' charges, and gives any maximum of the density on a bond between two like atoms of a non-metal or metalloid to those atoms.", "The values leave out spin–orbit coupling.", "The remaining notes are on the crystal's structure and ground state.", "The gap in r²SCAN is typically 20 to 30% too narrow, by our tests.", "With spin–orbit coupling a gap in r²SCAN is usually too narrow, so it needn't be nearer the real one than the gap without."], "values": {"mean_charges_e": {"Mg": 1.68, "Ir": -0.03, "Tl": 0.67, "H": -0.39}, "mean_basin_volumes_Å3": {"Mg": 6.1, "Ir": 21.6, "Tl": 33.4, "H": 8.6}}, "structure": {"cell": {"a": 4.743, "c": 5.798}, "sites": [["Mg", "1a", 0, 0, 0], ["Ir", "1c", "1/3", "2/3", 0], ["Tl", "1f", "2/3", "1/3", 0.5], ["H", "6l", 0.0522, 0.3963, 0.1777]], "relaxed_in": "r²SCAN", "starting_structure": "a calculated one from the Alexandria database"}, "ground_state": {"method": "r²SCAN", "program": "our DFT code", "energy_above_hull_meV_per_atom": 27, "magnetic_order": "none"}, "run_times": {"this_property": ["Our DFT code, r²SCAN single point with Bader charges (9 atoms, 448 k-points): 20 s on 4 vCPUs (Intel Xeon)."]}}